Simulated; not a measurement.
{"formula": "V5Ru6Sb", "space_group": "C2/m", "property": "relaxed structure and formation energy", "method": {"name": "r²SCAN", "program": "dft", "known_error": "On magnetic metals in our tests, it missed measured formation enthalpies by 0.08 eV per atom and volumes by 2% on average. Its competing phases and elements may have used any of our builds. Put on one zero, their energies agreed within 0.13 meV per atom in nine of ten, but about one magnetic run in fifty ended in another state."}, "notes": ["A learned potential took the relaxation's first steps, and DFT finished it. No distortion of lower symmetry was looked for, except any that an order of spins or orbitals brings, so the crystal may be unstable against one.", "The values with spin–orbit coupling rest on a further run, with no atom moved and the spins started along c. All the others leave it out.", "The hull is built from a list of measured and predicted phases of these elements, in the same method. Most of those were relaxed by a learned potential and then loosely by DFT, which in a few left the potential's cell as it was.", "In our tests the cohesive energies of 22 transition metals missed by 0.4 eV per atom on average, and a compound carries its elements' errors in proportion.", "The states at the Fermi level are averaged over about 0.1 eV.", "A label such as V1 counts that element's sites, in the structure's order.", "The formation energy is relative to bcc V, hcp Ru and rhombohedral Sb.", "Our list of phases has no other structure of this formula, so none was compared.", "r²SCAN can give a metal moments that are too large, or that the real one lacks, and can choose the wrong order."], "caution": "Some of these results are doubtful; see the notes after them.", "structure": {"cell": {"a": 13.485, "b": 5.891, "c": 4.351, "beta": 104.22}, "sites": [["V", "2a", 0, 0, 0], ["V", "4i", 0.1764, 0, 0.634], ["V", "4i", 0.3229, 0, 0.3631], ["Ru", "4h", 0, 0.2381, 0.5], ["Ru", "8j", 0.1624, 0.2443, 0.1244], ["Sb", "2b", 0, 0.5, 0]], "relaxed_in": "r²SCAN", "before_relaxation": {"source": "a calculated one from the Alexandria database", "space_group": "Immm", "cell": {"a": 4.295, "b": 6.088, "c": 13.066}, "sites": [["V", "2a", 0, 0, 0], ["V", "4i", 0, 0, 0.323], ["V", "4j", 0.5, 0, 0.1709], ["Ru", "4h", 0, 0.2588, 0.5], ["Ru", "8l", 0, 0.2469, 0.1644], ["Sb", "2d", 0.5, 0, 0.5]]}}, "values": {"formation_energy_eV_per_atom": -0.275, "energy_above_hull_meV_per_atom": 42, "cohesive_energy_eV_per_atom": 5.58, "band_gap_eV": 0.0, "states_at_fermi_level_per_eV_per_atom": 0.44, "unenhanced_sommerfeld_coefficient_mJ_per_K2_per_mol_of_atoms": 1.04, "density_g_per_cm3": 9.74, "volume_Å3_per_atom": 13.96, "magnetic_order": "antiferromagnetic", "kind_of_order_is_decided_in_this_method": false, "net_moment_μB_per_formula_unit": 0.0, "formation_energy_with_spin_orbit_eV_per_atom": -0.273, "band_gap_with_spin_orbit_eV": 0.0, "states_at_fermi_level_with_spin_orbit_per_eV_per_atom": 0.44, "dimensions_of_bonding": 3, "is_polar": false, "nearest_neighbours_Å": {"V–V": 2.54, "V–Ru": 2.57, "Ru–Sb": 2.6}, "neighbours": {"V1": "8 Ru (4 at 2.57 and 4 at 2.59 Å), 2 Sb at 2.95 Å and 4 V at 3.17 Å", "V2": "6 V (1 at 2.54 and 5 at 2.95 to 3.30 Å) and 8 Ru at 2.61 to 2.70 Å", "V3": "4 V (1 at 2.54, 2 at 2.95 and 1 at 3.30 Å), 8 Ru at 2.59 to 2.78 Å and 2 Sb at 3.17 and 3.18 Å", "Ru1": "6 V (2 at 2.59, 2 at 2.70 and 2 at 2.78 Å), 2 Sb at 2.67 Å and 6 Ru (1 at 2.81, 4 at 3.04 and 1 at 3.09 Å)", "Ru2": "7 V at 2.57 to 2.66 Å, 1 Sb at 2.60 Å and 5 Ru at 2.83 to 3.04 Å", "Sb": "8 Ru (4 at 2.60 and 4 at 2.67 Å) and 6 V (2 at 2.95, 2 at 3.17 and 2 at 3.18 Å)"}, "lowest_mixture_of_other_formulas": [{"formula": "V3Ru5", "space_group": "Pbam", "share_of_atoms": 0.521, "formation_energy_eV_per_atom": -0.29, "structure_is_by_analogy": true}, {"formula": "V5Ru3", "space_group": "Cmmm", "share_of_atoms": 0.354, "formation_energy_eV_per_atom": -0.367, "structure_is_from": "Alexandria"}, {"formula": "RuSb2", "space_group": "Pnnm", "share_of_atoms": 0.125, "formation_energy_eV_per_atom": -0.286, "structure_is_from": "the Materials Project"}], "energy_above_that_mixture_meV_per_atom": 42}, "notes_on_the_results": {"notes": ["The crystal's relaxation began in space group Immm with 12 atoms in the primitive cell, and didn't keep that symmetry.", "The magnetic order is undecided, since the runs disagree on how the lowest states rank.", "Against the structure on which the magnetic orders were first compared, the lowest one's relaxation strains the crystal by up to 4.1% and shifts atoms by up to 0.18 Å."]}, "run_times": {"relaxation_and_ground_state": ["The learned potential PET-OMat, first guess at the structure, which DFT may not use (12 atoms): 13 s on 4 vCPUs (AMD EPYC).", "r²SCAN single point, 14 runs (12 atoms): from 23 s (243 k-points, light settings) to 2.8 min (243 k-points, spin-polarised, light settings) on 4 vCPUs (Intel Xeon), summing to 18 min.", "r²SCAN single point, 32 runs (spin-polarised): from 7 s (12 atoms, 320 k-points, light settings) to 2.9 min (24 atoms, 288 k-points) on 16 vCPUs, summing to 26 min.", "r²SCAN relaxation, 8 runs (spin-polarised): from 23 s (24 atoms, 120 k-points, 6 steps) to 2.5 min (24 atoms, 135 k-points, 9 steps) on 16 vCPUs, summing to 8.2 min.", "r²SCAN single point, 2 runs (24 atoms, spin-polarised, light settings): 1.7 min (216 k-points) and 16 min (200 k-points) on 16 vCPUs.", "r²SCAN single point with band energies (24 atoms, 288 k-points, bands at 206 k-points, spin-polarised): 4.2 min on 16 vCPUs (Intel Xeon).", "r²SCAN single point with density of states (24 atoms, 60 k-points, 480-point k-mesh for the density of states, spin-polarised): 84 s on 16 vCPUs (Intel Xeon).", "r²SCAN+SOC single point with density of states (24 atoms, 60 k-points, 480-point k-mesh for the density of states): 2.4 min on 16 vCPUs (AMD EPYC).", "Together these used 17 vCPU-hours."]}}